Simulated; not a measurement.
{"material": "amorphous Si₇₃Ca₁₆Al₁₁ oxide", "family": "silicate glasses and oxynitrides", "design": {"base": "Si", "second": "Ca", "second_percent": 16, "third": "Al", "third_percent": 11, "fourth": null, "fourth_percent": 0, "nitrogen": 0}, "nominal_atomic_percent": {"Al": 3.95, "Ca": 5.75, "O": 64.09, "Si": 26.21}, "method": "One cell of this glass, which learned potentials quenched from the melt and DFT then relaxed. One cell's values scatter about the glass's. Springs kept the hot anions from pairing. So fast a quench leaves more disorder than a real glass has, and the composition may really crystallise or unmix. VASP then calculated the cells in r²SCAN+rVV10 at one k-point, without spin. A cell counts as relaxed if no force is over 0.15 eV/Å. A learned potential proposes how the ions follow a strain or a field, and directions in which it slides are pinned. That can leave one cell's modulus a fifth too high. The moduli are Voigt's averages, an upper bound. Neighbours are counted within 1.32 times the cation's usual distance to its three nearest anions, and their means are over the cations. The mean bond length averages each kind of bond's median. The formation energy is from the elements' crystals and molecules, whose runs had their own cutoff and k-meshes, with no correction. The electrons' responses are plain r²SCAN's. The spectrum is of independent electrons on a finer mesh, with the empty bands raised by HSE06's shift. Tauc's line is fitted where α is 30,000 to 200,000 per cm, and no gap is given where it ends well below the cells' lowest transitions. The index is at 633 nm, from ε∞ in a finite field, with that spectrum's dispersion.", "check_against_measurements": {"summary": "Against measurements on dense films and bulk glasses of oxides and oxynitrides, this method's mean error, and its root-mean-square error in a change, were: density 1% low and 5% (45 cases); Young's modulus 18% low and 21% (29 cases); index 1% high and 3% (34 cases); dielectric constant κ 3% low and 37% (76 cases); Tauc gap 13% low and 23% (31 cases, and 1 with no value). Over amorphous materials of all sorts, they were 1% high and 2% for 50 bond lengths, and 1% high and 13% for 53 coordination numbers. No formation energy or thermal conductivity was compared.", "properties": {"density": {"bar": "met", "least_change_taken_as_resolved": "12%"}, "Young's modulus": {"bar": "missed, with an error in a change of 21% (23% among films), against a bar of 11% and 64% for predicting no change", "least_change_taken_as_resolved": "26%"}, "refractive index": {"bar": "missed, with an error in a change of 4.1% among films, against a bar of 3.5% and 19% for predicting no change", "least_change_taken_as_resolved": "7%"}, "dielectric constant κ": {"bar": "missed, with an error in a change of 37% (45% among films), against a bar of 15% and 90% for predicting no change", "least_change_taken_as_resolved": "57%"}, "Tauc gap": {"bar": "missed, with an error in a change of 23%, against a bar of 9% and 39% for predicting no change", "least_change_taken_as_resolved": "26%"}, "mean bond length": {"bar": "missed, with an error in a change of 2.7% among films, against a bar of 2% and 22% for predicting no change", "least_change_taken_as_resolved": "4%"}, "mean coordination number": {"bar": "missed, with an error in a change of 13% (15% among films), against a bar of 10% and 69% for predicting no change", "least_change_taken_as_resolved": "17%"}}}, "atoms_in_the_cell": {"Al": 4, "Ca": 6, "O": 66, "Si": 27}, "density_g_per_cm3": 2.452, "youngs_modulus_gpa": 68.974, "mean_coordination": 4.297, "mean_bond_length_angstrom": 1.804, "formation_energy_ev_per_atom": -3.057, "bulk_modulus_gpa": 46.62, "shear_modulus_gpa": 27.515, "failures": [], "structure_from_the_learned_potential": {"cubic_cell_side_angstrom": 11.436, "positions_angstrom": {"Al": [[10.645, 10.015, 8.361], [10.653, 0.346, 10.708], [8.855, 0.944, 7.993], [1.371, 10.366, 1.328]], "Ca": [[6.374, 10.639, 0.985], [7.486, 4.6, 2.222], [6.063, 8.759, 9.172], [4.818, 5.843, 3.749], [4.664, 1.232, 3.297], [5.222, 5.994, 11.418]], "O": [[5.387, 1.035, 8.174], [2.666, 0.443, 9.502], [8.136, 7.222, 5.132], [9.971, 1.98, 7.144], [9.362, 0.839, 0.319], [7.591, 0.577, 6.749], [3.389, 7.544, 11.374], [0.592, 1.359, 10.844], [7.412, 9.705, 4.82], [3.429, 4.059, 3.419], [5.587, 2.159, 10.467], [9.954, 10.175, 6.776], [10.688, 8.036, 5.556], [7.769, 1.487, 9.235], [5.589, 4.05, 1.036], [11.194, 3.131, 5.045], [10.324, 3.332, 0.43], [3.053, 9.452, 4.385], [10.401, 5.563, 5.479], [9.971, 6.932, 3.256], [5.459, 8.1, 4.623], [1.084, 4.504, 10.854], [2.658, 0.552, 4.757], [7.739, 3.04, 0.308], [1.189, 10.922, 2.927], [5.275, 6.53, 9.174], [1.684, 8.667, 1.573], [8.034, 11.34, 2.828], [3.65, 4.786, 10.111], [2.504, 6.011, 1.894], [1.97, 3.363, 8.718], [1.074, 5.239, 3.964], [4.978, 0.773, 5.705], [3.076, 11.03, 7.163], [6.255, 2.884, 6.433], [6.19, 10.935, 10.196], [0.023, 10.294, 0.039], [11.029, 5.645, 1.23], [1.379, 4.549, 6.45], [6.609, 8.195, 0.094], [7.856, 8.862, 2.315], [8.917, 2.428, 2.416], [9.859, 9.861, 3.986], [6.601, 8.423, 7.068], [6.265, 6.54, 2.11], [4.017, 7.916, 2.544], [10.011, 0.053, 9.095], [2.562, 11.428, 0.636], [10.155, 8.869, 9.624], [0.71, 10.219, 5.359], [0.934, 10.101, 8.421], [1.174, 3.688, 1.886], [5.932, 1.396, 1.49], [10.448, 8.131, 0.806], [3.228, 9.306, 9.33], [9.495, 1.186, 4.627], [3.01, 2.349, 6.591], [3.769, 4.817, 7.461], [8.53, 6.511, 1.167], [2.859, 2.509, 11.115], [6.974, 1.998, 4.087], [5.102, 10.348, 2.94], [1.032, 8.032, 10.458], [2.684, 6.811, 8.839], [8.64, 3.509, 5.399], [6.514, 4.57, 4.287]], "Si": [[2.378, 3.762, 10.224], [4.468, 9.071, 3.655], [7.269, 7.593, 1.42], [2.552, 7.951, 9.972], [0.295, 4.644, 5.248], [9.741, 6.923, 4.883], [2.432, 10.585, 8.589], [3.943, 5.761, 8.778], [6.275, 0.987, 9.56], [2.526, 3.748, 7.255], [10.064, 6.83, 1.652], [9.857, 2.433, 5.636], [8.363, 1.349, 3.501], [3.402, 0.834, 6.19], [6.904, 8.331, 5.543], [6.101, 2.637, 0.474], [9.115, 2.332, 0.779], [7.063, 3.342, 5.12], [2.801, 7.562, 1.511], [0.186, 4.232, 0.725], [2.168, 1.046, 10.919], [6.161, 1.274, 6.779], [8.319, 9.882, 3.521], [11.096, 8.761, 10.903], [10.637, 9.65, 5.422], [2.096, 4.663, 2.822], [1.874, 10.599, 4.317]]}}, "structure_relaxed_by_dft": {"cubic_cell_side_angstrom": 11.357, "positions_angstrom": {"Al": [[10.553, 9.961, 8.274], [10.579, 0.342, 10.649], [8.805, 0.935, 7.917], [1.336, 10.197, 1.284]], "Ca": [[6.252, 10.578, 1.009], [7.396, 4.554, 2.281], [6.07, 8.697, 9.133], [4.717, 5.84, 3.726], [4.548, 1.486, 3.256], [5.235, 5.969, 11.334]], "O": [[5.328, 0.987, 8.096], [2.675, 0.426, 9.392], [8.084, 7.186, 5.095], [9.921, 2.006, 7.111], [9.295, 0.842, 0.336], [7.55, 0.597, 6.665], [3.34, 7.44, 11.284], [0.621, 1.319, 10.799], [7.346, 9.669, 4.802], [3.469, 3.818, 3.379], [5.524, 2.178, 10.355], [9.828, 10.209, 6.714], [10.607, 8.054, 5.565], [7.704, 1.462, 9.153], [5.523, 4.043, 1.053], [11.133, 3.131, 4.988], [10.262, 3.332, 0.377], [2.978, 9.373, 4.354], [10.392, 5.573, 5.45], [9.96, 6.95, 3.252], [5.398, 8.061, 4.596], [1.171, 4.47, 10.835], [2.638, 0.574, 4.659], [7.667, 3.05, 0.274], [1.138, 10.829, 2.851], [5.276, 6.487, 9.096], [1.589, 8.486, 1.572], [7.918, 11.315, 2.814], [3.71, 4.708, 10.054], [2.617, 5.868, 1.933], [2.014, 3.275, 8.71], [1.214, 5.166, 3.993], [4.954, 0.802, 5.614], [3.072, 10.905, 7.051], [6.204, 2.902, 6.448], [6.122, 10.855, 10.145], [11.353, 10.18, 11.356], [11.015, 5.597, 1.285], [1.355, 4.513, 6.499], [6.57, 8.098, 0.09], [7.786, 8.821, 2.301], [8.849, 2.472, 2.391], [9.78, 9.837, 3.928], [6.556, 8.38, 7.035], [6.2, 6.499, 2.137], [3.981, 7.889, 2.506], [9.946, 0.066, 9.041], [2.573, 11.195, 0.569], [10.033, 8.781, 9.482], [0.676, 10.25, 5.323], [0.918, 10.02, 8.326], [1.162, 3.579, 1.914], [5.869, 1.415, 1.47], [10.317, 8.035, 0.733], [3.2, 9.196, 9.233], [9.405, 1.222, 4.595], [2.966, 2.309, 6.521], [3.794, 4.727, 7.399], [8.467, 6.417, 1.226], [2.896, 2.423, 11.103], [6.902, 2.107, 4.051], [5.027, 10.333, 2.941], [0.99, 7.93, 10.327], [2.67, 6.685, 8.759], [8.585, 3.555, 5.388], [6.423, 4.643, 4.345]], "Si": [[2.442, 3.688, 10.205], [4.41, 9.041, 3.631], [7.219, 7.529, 1.439], [2.52, 7.841, 9.872], [0.341, 4.625, 5.244], [9.697, 6.921, 4.871], [2.428, 10.482, 8.486], [3.967, 5.68, 8.711], [6.209, 0.972, 9.486], [2.525, 3.684, 7.239], [10.012, 6.769, 1.657], [9.794, 2.459, 5.604], [8.27, 1.4, 3.473], [3.382, 0.81, 6.099], [6.845, 8.282, 5.506], [6.034, 2.646, 0.448], [9.043, 2.351, 0.752], [6.997, 3.407, 5.144], [2.773, 7.444, 1.506], [0.216, 4.183, 0.741], [2.191, 0.969, 10.841], [6.112, 1.276, 6.716], [8.232, 9.859, 3.492], [10.975, 8.661, 10.762], [10.534, 9.664, 5.377], [2.148, 4.508, 2.823], [1.834, 10.549, 4.247]]}}, "run_times": ["melt and quench on the learned potential PET-MAD-S 1.6, 6 runs (98 to 103 atoms): 3,643 to 4,007 s each on 4 vCPUs (AMD EPYC, Intel Xeon).", "r²SCAN+rVV10 relaxation in VASP, 6 runs (98 to 103 atoms): 202 to 1,079 s each on 16 vCPUs (AMD EPYC, Intel Xeon).", "r²SCAN response to a field in VASP, 4 runs (98 to 100 atoms): 882 to 1,726 s each on 16 vCPUs (AMD EPYC, Intel Xeon).", "r²SCAN response to a field in VASP (again, by damped steps, as the Born charges had missed their sum rule), 3 runs (100 atoms): 2,547 to 3,346 s each on 16 vCPUs (AMD EPYC).", "r²SCAN+rVV10 force constants in VASP, 4 runs (98 to 100 atoms): 485 to 1,166 s each on 16 vCPUs (AMD EPYC).", "r²SCAN+rVV10 elastic constants in VASP, 6 runs (98 to 103 atoms): 692 to 1,265 s each on 16 vCPUs (AMD EPYC, Intel Xeon).", "HSE06 levels in VASP, 4 runs (98 to 100 atoms): 129 to 198 s each on 16 vCPUs (AMD EPYC, Intel Xeon).", "r²SCAN optical spectrum in VASP, 4 runs (98 to 100 atoms): 388 to 787 s each on 16 vCPUs (AMD EPYC, Intel Xeon)."]}